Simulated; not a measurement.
{"formula": "HgBeSe2", "space_group": "P-4m2", "property": "piezoelectric response", "method": {"name": "r²SCAN, from the Berry phases and stresses of strained cells, the Born charges and the vibrations at Γ, at 0 K", "program": "dft", "known_error": "In our tests of r²SCAN on three crystals like wurtzite, d₃₃ was 2 to 20% from the measured one, and a soft crystal's coefficients, or those whose electrons' and atoms' parts largely cancel, can be much further off."}, "notes": ["The coefficients are the independent ones of one domain, in Voigt's notation, with x along a and y in the plane of a and b. e is for a held strain, and d for a free crystal. Both change sign in the inverted crystal.", "The values leave out spin–orbit coupling."], "caution": "Some of these results are doubtful; see the notes after them.", "values": {"largest_longitudinal_e_C_per_m2": 0.32, "largest_longitudinal_d_pC_per_N": 5.0, "largest_shear_d_pC_per_N": null, "size_of_hydrostatic_d_pC_per_N": 0.0, "largest_longitudinal_g_mV_m_per_N": 32.5, "largest_thickness_coupling_k2_percent": 0.6, "largest_shear_thickness_coupling_k2_percent": null, "largest_clamped_film_e31f_C_per_m2": 0.41, "largest_harvesting_figure_GPa": 1.1, "e_C_per_m2": {"e15": -0.39, "e31": -0.06}, "d_pC_per_N": null, "elastic_constants_GPa": {"C11": 101, "C12": 30.3, "C13": 52.3, "C33": 98.6, "C44": 32.3, "C66": 17.3}}, "structure": {"cell": {"a": 3.915, "c": 5.918}, "sites": [["Hg", "1a", 0, 0, 0], ["Be", "1c", 0.5, 0.5, 0.5], ["Se", "2g", 0, 0.5, 0.3015]], "relaxed_in": "r²SCAN", "starting_structure": "a calculated one from the Open Quantum Materials Database"}, "ground_state": {"method": "r²SCAN", "program": "dft", "energy_above_hull_meV_per_atom": 78, "magnetic_order": "none"}, "notes_on_the_results": {"notes": ["Strain coefficients, for a free crystal, as calculated but too unsure to count: d₁₅ = −12.0 and d₃₁ = −0.9 pC/N.", "The longitudinal e is largest in size along (x, y, z) = (0.82, 0.00, 0.58), at −0.32 C/m². Of that, +0.99 comes from the electrons with the atoms held, and −1.31 from the atoms' shifts, to which the vibration at 44 cm⁻¹ (57% Se and 36% Hg, by kinetic energy) gives −0.78.", "A plate's most nearly longitudinal thickness vibration has a coupling k² of up to 0.6%, with the plate's normal along (x, y, z) = (0.81, 0.00, 0.59). Along it, the static permittivity with the cell held is 17.1, and the stiffness against stretching is 108 GPa. A shear thickness vibration's k² is too unsure to count as a result, since a small error in the forces would change it by more than a quarter.", "In a film that its substrate holds in the plane, the transverse coefficient e₃₁,f, which is the charge on its faces for a stretch in the plane, is up to 0.41 C/m² in size, with the film's normal along (x, y, z) = (0.80, 0.00, 0.59). With that normal, e₃₁,f is +0.41 C/m² for a stretch along (x, y, z) = (−0.59, 0.00, 0.80), against +0.18 for one across that. Of the +0.41, −1.00 comes from the electrons with the atoms held, and +1.41 from the atoms' shifts, to which the vibration at 44 cm⁻¹ (57% Se and 36% Hg, by kinetic energy) gives +1.07. The harvesting figure e₃₁,f²/ε is up to 1.1 GPa, with the normal along (x, y, z) = (0.79, 0.00, 0.62), where the film's relative permittivity is 17.0.", "The strain coefficients d are too unsure to count one by one, since together they would change by more than a quarter with C₁₁, C₂₂, … C₆₆ each 1 GPa stiffer and the vibrations stiffer by their likely error. Most of that change comes from the vibrations, the lowest of which is at 44 cm⁻¹. So stiffened, the largest shear coefficient would be 9.0 pC/N. The largest longitudinal d is less sensitive, and is 5.0 pC/N in size, with the field along (x, y, z) = (0.82, 0.00, 0.58). A plate's largest voltage coefficient g is less sensitive, and is 32.5 mV m/N in size, with the field along (x, y, z) = (0.76, 0.00, 0.65). The crystal isn't polar, so an equal pressure on all sides gives no polarisation.", "Those oversensitive figures came out as follows: the shear k² 2.6% and the largest shear coefficient 12.0 pC/N.", "The electrons' and the atoms' parts largely cancel, so e and the figures that follow from it are rough.", "The remaining notes are on the crystal's structure and ground state.", "Without spin–orbit coupling, a narrow gap in r²SCAN of a compound of Sb, Te, Hg or Tl can be too wide as well as too narrow."]}, "run_times": {"this_property": ["r²SCAN DFPT Γ-point phonons, permittivity and Born charges with their ground state (4 atoms, 256 k-points, 1,372-point k-mesh for the density and further k-points of its own for the field's response): 3.2 min on 4 vCPUs (Intel Xeon).", "r²SCAN DFPT Γ-point phonons with their ground state (4 atoms, 972 k-points): 24 s on 16 vCPUs (Intel Xeon).", "r²SCAN single point with Berry-phase polarisation, 5 runs (4 atoms, 1,152 k-points): 22 to 74 s each on 4 vCPUs (Intel Xeon), summing to 3.8 min.", "Together these used 34 vCPU-minutes."]}}